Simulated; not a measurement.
{"formula": "La2BiH3", "space_group": "C2/m", "property": "orbital make-up of the electronic states", "method": {"name": "r²SCAN, with Löwdin's projections of the states", "program": "our DFT code", "known_error": "In our tests on 61 crystals, our DFT code and VASP agreed within 0.05 eV on a centre and 1 point on a share nine times in ten, but another choice of orbitals often changes a share by 10 to 60% of itself, and typically moves a centre by 0.1 eV, or by 0.3 for an early metal's d and 0.7 for a metal's p."}, "notes": ["Our DFT code projects the states on free atoms' orbitals, made orthogonal by Löwdin's method, and our own script averages over energy, so counts and shares are approximate.", "A shell's centre is the mean energy of the middle 80% of its filled states, over all its element's atoms, and its marks are the means around their 10% and 90% points. Its count includes its share of the bonds, so a formally empty shell has one too.", "Energies are from the valence-band top, and states are counted down to −12 eV, or −17 for La 5d, Bi 6s and Bi 6p. A shell may have gaps between its marks, so its centre is a mean and needn't be a level. Weight in a distant band can pull a mark far out, and the centre too.", "The shares of the highest filled and the lowest empty state are means over any states that are degenerate with them. Those within 0.3 eV can differ, since a flatter band nearby can outweigh that state.", "The rest of the states lies in shells that aren't named, such as most elements' outer s, or in no orbital, as between the atoms. Most metals' empty p shells aren't projected on, so their neighbours' counts and shares take in part of that weight.", "The d shell of La is wide enough to take in part of the neighbours' states, so its weight in the filled states can be too high.", "The f shell of La is empty in the free atom, so its count is mixed in from other states, and its weight in the filled states depends much on the projection.", "r²SCAN puts the empty f levels of La too low, so their share of the lowest empty states can be too high.", "These states are calculated without spin–orbit coupling, which would split Bi 6p, and could mix or swap the make-up of the band edges.", "The remaining notes are on the crystal's structure and ground state.", "The ground state's two gaps alone don't show whether spin–orbit coupling has inverted the bands.", "Without spin–orbit coupling, the gap in r²SCAN of a compound of Pb, Bi or Po can be far wider than the real one, as it is in PbTe and Bi₂Te₃.", "With spin–orbit coupling a gap in r²SCAN is usually too narrow, unless the bands are inverted, so it needn't be nearer the real one than the gap without."], "values": {"filled_shells": {"La 5d": {"electrons_per_atom": 1.9, "centre_eV": null, "lower_mark_eV": null, "upper_mark_eV": -0.7}, "La 4f": {"electrons_per_atom": 0.2, "centre_eV": -1.92, "lower_mark_eV": -4.0, "upper_mark_eV": -0.4}, "Bi 6s": {"electrons_per_atom": 1.6, "centre_eV": -10.03, "lower_mark_eV": -10.3, "upper_mark_eV": -9.7}, "Bi 6p": {"electrons_per_atom": 3.7, "centre_eV": -1.43, "lower_mark_eV": -2.6, "upper_mark_eV": -0.5}, "H 1s": {"electrons_per_atom": 1.1, "centre_eV": -3.81, "lower_mark_eV": -4.9, "upper_mark_eV": -2.5}}, "shares_within_0.3_eV_of_the_valence_band_top_percent": {"Bi 6p": 55, "La 5d": 35, "La 4f": 7, "H 1s": 2, "the rest": 1}, "shares_within_0.3_eV_of_the_conduction_band_bottom_percent": {"La 5d": 79, "La 4f": 12, "Bi 6p": 3, "H 1s": 1, "the rest": 4}, "shares_of_the_highest_filled_state_percent": {"Bi 6p": 58, "La 5d": 23, "La 4f": 13, "H 1s": 5, "the rest": 1}, "shares_of_the_lowest_empty_state_percent": {"La 5d": 81, "La 4f": 9, "Bi 6p": 1, "H 1s": 1, "the rest": 7}}, "structure": {"cell": {"a": 16.049, "b": 4.196, "c": 7.603, "beta": 114.85}, "sites": [["La", "4i", 0.0275, 0, 0.2656], ["La", "4i", 0.298, 0, 0.3173], ["Bi", "4i", 0.3666, 0, 0.9511], ["H", "4i", 0.0946, 0, 0.6198], ["H", "4i", 0.1921, 0, 0.4752], ["H", "4i", 0.4382, 0, 0.5873]], "relaxed_in": "r²SCAN", "starting_structure": "a calculated one from the Alexandria database"}, "ground_state": {"method": "r²SCAN", "program": "our DFT code", "energy_above_hull_meV_per_atom": 11, "magnetic_order": "none"}, "notes_on_the_results": {"notes": ["Part of La 5d lies far down, among the s bands, which pull its lower mark down to −5.9 eV, and can pull its centre too, which comes out at −2.73 eV, so neither is given as a value."]}, "run_times": {"this_property": ["Our DFT code, r²SCAN single point with density of states (12 atoms, 245 k-points, 1,568-point k-mesh for the density of states): 33 s on 16 vCPUs (AMD EPYC)."]}}